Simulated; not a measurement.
{"material": "Ta on AlN(000-1)", "family": "contacts to nitride semiconductors", "design": {"semiconductor": "AlN", "face": "(000-1)", "contact": "Ta"}, "name": "Ta on AlN(000-1)", "semiconductor": "AlN", "semiconductor_face": "(000-1)", "contact": "Ta", "contact_structure": "bcc", "contact_space_group": "Im-3m", "spin": "none, so any magnetic order is left out", "terminating_element": null, "segregated_element": null, "method": "Periodic cells of alternating semiconductor and contact, each with two interfaces and its own orientation of the contact, which takes the strain. The learned potential PET-MAD chose each cell's endings and arrangement. Our DFT code then relaxed all but the semiconductor's middle in r²SCAN (PAW, 480 eV). A barrier joins r²SCAN's Fermi level to the bulk's HSE06 band edges through the electrostatic potential in that middle, with spin–orbit coupling in the valence edge. It is the named face's, and the interface energy is the mean of that face's and the opposite one's. The interface energy is against the bulk semiconductor and the strained contact, whose strain energy is the learned potential's, at the chemical potentials given, which are in the middle of any range that is left free, and against the pure element for any added atoms. That with no reservoir has each cell at the potentials that favour it least, of those that the two crystals allow. A relaxation has settled once its forces are under 0.12 eV/Å and the next step promises under 0.03 eV, or once they are under 0.35 eV/Å and two steps have gained under 0.03 eV.", "check_against_measurements": {"summary": "This method failed its comparison with measurements on such contacts. Against published electron barriers of 13 contacts on GaN and AlN, it was 1.16 eV off (root mean square), though studies of n-type and p-type layers differ by more than that among themselves. Within one study, the difference between two contacts was 1.00 eV off, which is worse than the 0.42 eV of predicting none. AlGaN₂, BN, most compounds and interface energies are unchecked. That comparison came before the search was made to favour stoichiometric faces, and a rerun of most of its cases was still worse than predicting none. The calculated gaps of GaN and AlN are 3.15 and 5.61 eV, against a measured 3.43 (Liu et al., MRS Proceedings) and 6.02 (Physical Review B 82, 075208, 2010). So these values are this method's, and aren't known to be a real contact's.", "properties": {}}, "notes": ["on this polar face the barrier is rough, as the potential's slope in the semiconductor's middle is followed in a straight line to the face", "every interface is clean and at 0 K; the search lets the outer 3 to 4 Å of each crystal mix, which for a reactive metal can take up most or all of the contact, as that may be only 11 Å thick", "the search is short and can miss the lowest arrangement, and the barriers have no image lowering or band bending", "the k-mesh is shifted to leave out the zone's centre, so states at a band's very edge aren't sampled; a negative barrier means that the Fermi level lies in the band, and its size is rough", "VASP supplied the band edges' small steps from the k-mesh to the true extrema, and the spin–orbit shift", "in choosing the cells, any more or less N than a stoichiometric face has was priced at whichever end of the semiconductor's range of chemical potentials favours it least", "the search could add or remove outer atoms, so the element that meets the contact needn't be the one that usually ends this face"], "electron_barrier_eV": 1.98, "hole_barrier_eV": 3.63, "hse06_band_gap_eV": 5.61, "interface_energy_J_per_m2": 1.99, "interface_energy_with_no_reservoir_J_per_m2": 1.99, "values_are": "means over the cells", "cells_without_a_result": 0, "barrier_standard_error_eV": 0.19, "barrier_standard_error_is": "from the 0.27 eV by which such a contact's cells usually scatter", "chemical_potentials_against_the_elements_eV": {"Al": -1.63, "N": -1.63, "Ta": 0.0}, "cells": [{"contact_face": "(110)", "contact_strains_percent": [0.0, -3.9], "area_angstrom2": 66.8, "formula": "Al72N72Ta53", "electron_barrier_eV": 1.99, "hole_barrier_eV": 3.62, "interface_energy_J_per_m2": 1.98, "rough_electron_barrier_at_the_opposite_face_eV": 2.67, "k_mesh": [6, 2, 1], "largest_force_eV_per_angstrom": 0.059, "relaxation_settled": true, "thickest_mixed_layer_angstrom": 0.0, "contact_atoms": 53, "contact_atoms_over_3.6_angstrom_from_the_semiconductors": 36, "structure_from_the_learned_potential": {"lattice_angstrom": [[4.659, 2.69, 0.0], [-6.212, 10.759, 0.0], [1.975, -5.013, 36.748]], "species": ["Ta", "Ta", "Ta", "Ta", "Ta", "Ta", "Ta", "Ta", "Ta", "Ta", "Ta", "Ta", "Ta", "Ta", "Ta", "Ta", "Ta", "Al", "Al", "Al", "Al", "Al", "Al", "Al", "Al", "N", "N", "N", "N", "N", "N", "N", "N", "Al", "Al", "Al", "Al", "Al", "Al", "Al", "Al", "N", "N", "N", "N", "N", "N", "N", "N", "Al", "Al", "Al", "Al", "Al", "Al", "Al", "Al", "N", "N", "N", "N", "N", "N", "N", "N", "Al", "Al", "Al", "Al", "Al", "Al", "Al", "Al", "N", "N", "N", "N", "N", "N", "N", "N", "Al", "Al", "Al", "Al", "Al", "Al", "Al", "Al", "N", "N", "N", "N", "N", "N", "N", "N", "Al", "Al", "Al", "Al", "Al", "Al", "Al", "Al", "N", "N", "N", "N", "N", "N", "N", "N", "Al", "Al", "Al", "Al", "Al", "Al", "Al", "Al", "N", "N", "N", "N", "N", "N", "N", "N", "Al", "Al", "Al", "Al", "Al", "Al", "Al", "Al", "N", "N", "N", "N", "N", "N", "N", "N", "Al", "Al", "Al", "Al", "Al", "Al", "Al", "Al", "N", "N", "N", "N", "N", "N", "N", "N", "Ta", "Ta", "Ta", "Ta", "Ta", "Ta", "Ta", "Ta", "Ta", "Ta", "Ta", "Ta", "Ta", "Ta", "Ta", "Ta", "Ta", "Ta", "Ta", "Ta", "Ta", "Ta", "Ta", "Ta", "Ta", "Ta", "Ta", "Ta", "Ta", "Ta", "Ta", "Ta", "Ta", "Ta", "Ta", "Ta"], "cartesian_positions_angstrom": [[-0.402, 5.439, -14.884], [-1.113, 9.861, -14.886], [2.883, 5.756, -14.824], [-4.402, 9.545, -14.831], [0.9, 7.813, -14.848], [-2.424, 7.483, -14.84], [-2.994, 11.945, -14.778], [1.471, 3.35, -14.772], [0.013, 0.92, -14.767], [1.441, 6.116, -12.505], [-1.618, 6.159, -12.505], [-2.967, 9.118, -12.496], [-1.462, 11.774, -12.468], [-0.073, 3.471, -12.462], [0.064, 9.061, -12.489], [1.583, 0.942, -12.436], [3.084, 3.551, -12.433], [-1.539, 8.063, -10.276], [-4.62, 8.09, -10.264], [1.536, 8.047, -10.254], [-3.066, 10.785, -10.238], [-0.035, 5.357, -10.238], [3.067, 5.373, -10.222], [0.013, 0.023, -10.215], [1.536, 2.699, -10.208], [0.004, 8.976, -9.684], [-3.074, 8.984, -9.677], [-1.573, 6.271, -9.673], [-1.516, 11.674, -9.669], [1.515, 6.261, -9.656], [-4.637, 11.663, -9.661], [3.098, 3.583, -9.654], [-0.032, 3.571, -9.651], [0.002, 8.97, -7.753], [-3.092, 8.97, -7.749], [-1.56, 6.277, -7.744], [-1.537, 11.66, -7.74], [1.538, 6.273, -7.73], [-4.65, 11.657, -7.731], [-0.013, 3.582, -7.725], [3.103, 3.585, -7.725], [-4.646, 8.072, -7.188], [-1.546, 8.07, -7.187], [1.549, 8.067, -7.185], [-3.094, 10.763, -7.185], [-0.012, 5.375, -7.178], [0.004, 0.004, -7.182], [1.548, 2.69, -7.178], [3.094, 5.377, -7.176], [-4.653, 8.07, -5.265], [-3.1, 10.759, -5.262], [1.551, 8.071, -5.263], [-1.55, 8.07, -5.265], [3.102, 5.379, -5.256], [-0.004, 5.38, -5.259], [0.003, -0.001, -5.259], [1.552, 2.689, -5.257], [-1.549, 11.655, -4.693], [1.556, 0.895, -4.692], [0.0, 8.967, -4.691], [-3.103, 8.967, -4.692], [1.549, 6.276, -4.691], [-1.556, 6.277, -4.691], [3.106, 3.584, -4.691], [-0.003, 3.585, -4.69], [-1.553, 11.656, -2.781], [1.553, 0.897, -2.781], [0.0, 8.966, -2.781], [-3.106, 8.966, -2.781], [1.553, 6.276, -2.781], [-1.553, 6.276, -2.781], [3.106, 3.586, -2.781], [0.0, 3.586, -2.781], [-4.659, 8.069, -2.193], [-3.106, 10.759, -2.193], [1.553, 8.069, -2.193], [-1.553, 8.069, -2.193], [3.106, 5.38, -2.193], [0.0, 5.38, -2.193], [0.0, 0.0, -2.193], [1.553, 2.69, -2.193], [-4.659, 8.069, -0.294], [-3.106, 10.759, -0.294], [1.553, 8.069, -0.294], [-1.553, 8.069, -0.294], [3.106, 5.38, -0.294], [0.0, 5.38, -0.294], [0.0, 0.0, -0.294], [1.553, 2.69, -0.294], [-1.553, 11.656, 0.294], [1.553, 0.897, 0.294], [0.0, 8.966, 0.294], [-3.106, 8.966, 0.294], [1.553, 6.276, 0.294], [-1.553, 6.276, 0.294], [3.106, 3.586, 0.294], [0.0, 3.586, 0.294], [-1.553, 11.656, 2.193], [1.553, 0.897, 2.193], [0.0, 8.966, 2.193], [-3.106, 8.966, 2.193], [1.553, 6.276, 2.193], [-1.553, 6.276, 2.193], [3.106, 3.586, 2.193], [0.0, 3.586, 2.193], [-4.659, 8.069, 2.781], [-3.106, 10.759, 2.781], [1.553, 8.069, 2.781], [-1.553, 8.069, 2.781], [3.106, 5.38, 2.781], [0.0, 5.38, 2.781], [0.0, 0.0, 2.781], [1.553, 2.69, 2.781], [-4.657, 8.071, 4.669], [-3.106, 10.763, 4.671], [1.556, 8.065, 4.669], [-1.55, 8.068, 4.666], [3.106, 5.378, 4.671], [0.002, 5.375, 4.67], [-0.002, 0.004, 4.672], [1.552, 2.691, 4.673], [-1.552, 11.66, 5.276], [1.549, 0.902, 5.288], [0.005, 8.962, 5.276], [-3.101, 8.966, 5.274], [1.553, 6.269, 5.293], [-1.549, 6.27, 5.282], [3.1, 3.59, 5.296], [-0.004, 3.585, 5.299], [-3.1, 8.968, 7.151], [0.004, 8.964, 7.152], [-1.547, 6.27, 7.156], [-1.554, 11.663, 7.155], [1.555, 6.267, 7.172], [1.547, 0.904, 7.171], [3.098, 3.59, 7.179], [-0.004, 3.583, 7.181], [-4.654, 8.069, 7.754], [-3.107, 10.763, 7.763], [-1.543, 8.056, 7.774], [-3.097, 5.368, 7.782], [4.649, 2.698, 7.788], [0.002, 5.375, 7.816], [1.545, 2.699, 7.822], [-1.554, 2.692, 7.833], [-4.642, 8.088, 9.62], [-3.098, 10.765, 9.632], [1.543, 8.079, 9.637], [-1.541, 8.077, 9.639], [4.642, 2.69, 9.661], [-0.029, 5.388, 9.68], [1.536, 2.688, 9.7], [3.085, 5.381, 9.708], [-3.079, 8.972, 10.207], [-1.541, 11.652, 10.213], [0.02, 8.982, 10.229], [-4.666, 11.636, 10.253], [-1.57, 6.266, 10.333], [3.094, 3.585, 10.345], [1.534, 6.278, 10.362], [-0.008, 3.604, 10.395], [-2.969, 9.057, 12.288], [-1.482, 11.526, 12.294], [0.281, 9.295, 12.308], [-2.358, 4.548, 12.314], [0.994, 4.915, 12.325], [-4.664, 11.284, 12.33], [-1.045, 6.897, 12.392], [-0.337, 2.594, 12.428], [2.962, 2.917, 12.437], [-0.672, 4.743, 14.69], [0.697, 7.123, 14.696], [2.6, 5.044, 14.715], [-2.624, 6.813, 14.724], [-1.245, 9.195, 14.755], [1.237, 2.655, 14.754], [-4.498, 8.905, 14.781], [-3.084, 11.311, 14.789], [-0.126, 0.262, 14.783], [-2.332, 4.58, 17.113], [0.947, 4.888, 17.115], [-0.429, 2.499, 17.123], [0.44, 9.352, 17.143], [-0.948, 6.965, 17.123], [-1.446, 11.448, 17.16], [-2.832, 9.055, 17.156], [2.857, 2.794, 17.139], [-4.728, 11.155, 17.157], [0.664, 7.102, 19.541], [-0.722, 4.711, 19.517], [2.581, 5.016, 19.508], [-1.186, 9.214, 19.567], [-2.591, 6.811, 19.56], [-3.057, 11.324, 19.537], [-4.443, 8.927, 19.561], [1.212, 2.641, 19.515], [4.507, 2.953, 19.521]]}, "structure_relaxed_in_r2scan": {"lattice_angstrom": [[4.659, 2.69, 0.0], [-6.212, 10.759, 0.0], [1.938, -5.068, 36.811]], "species": ["Ta", "Ta", "Ta", "Ta", "Ta", "Ta", "Ta", "Ta", "Ta", "Ta", "Ta", "Ta", "Ta", "Ta", "Ta", "Ta", "Ta", "Al", "Al", "Al", "Al", "Al", "Al", "Al", "Al", "N", "N", "N", "N", "N", "N", "N", "N", "Al", "Al", "Al", "Al", "Al", "Al", "Al", "Al", "N", "N", "N", "N", "N", "N", "N", "N", "Al", "Al", "Al", "Al", "Al", "Al", "Al", "Al", "N", "N", "N", "N", "N", "N", "N", "N", "Al", "Al", "Al", "Al", "Al", "Al", "Al", "Al", "N", "N", "N", "N", "N", "N", "N", "N", "Al", "Al", "Al", "Al", "Al", "Al", "Al", "Al", "N", "N", "N", "N", "N", "N", "N", "N", "Al", "Al", "Al", "Al", "Al", "Al", "Al", "Al", "N", "N", "N", "N", "N", "N", "N", "N", "Al", "Al", "Al", "Al", "Al", "Al", "Al", "Al", "N", "N", "N", "N", "N", "N", "N", "N", "Al", "Al", "Al", "Al", "Al", "Al", "Al", "Al", "N", "N", "N", "N", "N", "N", "N", "N", "Al", "Al", "Al", "Al", "Al", "Al", "Al", "Al", "N", "N", "N", "N", "N", "N", "N", "N", "Ta", "Ta", "Ta", "Ta", "Ta", "Ta", "Ta", "Ta", "Ta", "Ta", "Ta", "Ta", "Ta", "Ta", "Ta", "Ta", "Ta", "Ta", "Ta", "Ta", "Ta", "Ta", "Ta", "Ta", "Ta", "Ta", "Ta", "Ta", "Ta", "Ta", "Ta", "Ta", "Ta", "Ta", "Ta", "Ta"], "cartesian_positions_angstrom": [[-0.373, 5.474, -14.966], [-1.063, 9.959, -14.913], [2.908, 5.796, -14.918], [-4.386, 9.656, -14.955], [0.934, 7.861, -14.892], [-2.388, 7.566, -14.878], [-2.978, 12.029, -14.883], [1.474, 3.39, -14.866], [0.014, 0.987, -14.852], [1.435, 6.156, -12.628], [-1.63, 6.176, -12.611], [-3.011, 9.078, -12.619], [-1.458, 11.766, -12.597], [-0.067, 3.503, -12.582], [0.012, 8.988, -12.557], [1.593, 0.956, -12.551], [3.088, 3.576, -12.54], [-1.554, 8.057, -10.298], [-4.631, 8.082, -10.294], [1.547, 8.047, -10.292], [-3.071, 10.766, -10.29], [-0.021, 5.371, -10.285], [3.078, 5.383, -10.279], [0.012, 0.012, -10.276], [1.538, 2.699, -10.271], [0.002, 8.967, -9.678], [-3.087, 8.974, -9.658], [-1.566, 6.267, -9.659], [-1.528, 11.667, -9.666], [1.53, 6.264, -9.65], [-4.64, 11.66, -9.674], [3.102, 3.586, -9.67], [-0.022, 3.581, -9.658], [0.001, 8.964, -7.776], [-3.098, 8.967, -7.766], [-1.559, 6.272, -7.764], [-1.543, 11.658, -7.769], [1.542, 6.272, -7.758], [-4.651, 11.656, -7.77], [-0.009, 3.584, -7.761], [3.104, 3.587, -7.767], [-4.653, 8.068, -7.174], [-1.549, 8.068, -7.171], [1.548, 8.066, -7.169], [-3.099, 10.763, -7.174], [-0.008, 5.374, -7.165], [0.004, 0.004, -7.178], [1.551, 2.69, -7.176], [3.099, 5.376, -7.169], [-4.657, 8.068, -5.274], [-3.104, 10.759, -5.274], [1.55, 8.069, -5.272], [-1.552, 8.068, -5.273], [3.103, 5.378, -5.271], [-0.003, 5.378, -5.269], [0.002, -0.0, -5.275], [1.552, 2.689, -5.274], [-1.551, 11.656, -4.681], [1.554, 0.896, -4.681], [-0.001, 8.966, -4.678], [-3.105, 8.966, -4.68], [1.551, 6.275, -4.678], [-1.555, 6.275, -4.678], [3.106, 3.584, -4.68], [-0.001, 3.584, -4.679], [-1.553, 11.656, -2.781], [1.553, 0.897, -2.781], [0.0, 8.966, -2.781], [-3.106, 8.966, -2.781], [1.553, 6.276, -2.781], [-1.553, 6.276, -2.781], [3.106, 3.586, -2.781], [0.0, 3.586, -2.781], [-4.659, 8.069, -2.193], [-3.106, 10.759, -2.193], [1.553, 8.069, -2.193], [-1.553, 8.069, -2.193], [3.106, 5.38, -2.193], [0.0, 5.38, -2.193], [0.0, 0.0, -2.193], [1.553, 2.69, -2.193], [-4.659, 8.069, -0.294], [-3.106, 10.759, -0.294], [1.553, 8.069, -0.294], [-1.553, 8.069, -0.294], [3.106, 5.38, -0.294], [0.0, 5.38, -0.294], [0.0, 0.0, -0.294], [1.553, 2.69, -0.294], [-1.553, 11.656, 0.294], [1.553, 0.897, 0.294], [0.0, 8.966, 0.294], [-3.106, 8.966, 0.294], [1.553, 6.276, 0.294], [-1.553, 6.276, 0.294], [3.106, 3.586, 0.294], [0.0, 3.586, 0.294], [-1.553, 11.656, 2.193], [1.553, 0.897, 2.193], [0.0, 8.966, 2.193], [-3.106, 8.966, 2.193], [1.553, 6.276, 2.193], [-1.553, 6.276, 2.193], [3.106, 3.586, 2.193], [0.0, 3.586, 2.193], [-4.659, 8.069, 2.781], [-3.106, 10.759, 2.781], [1.553, 8.069, 2.781], [-1.553, 8.069, 2.781], [3.106, 5.38, 2.781], [0.0, 5.38, 2.781], [0.0, 0.0, 2.781], [1.553, 2.69, 2.781], [-4.656, 8.072, 4.678], [-3.107, 10.763, 4.68], [1.556, 8.067, 4.677], [-1.548, 8.07, 4.676], [3.106, 5.377, 4.679], [0.002, 5.376, 4.677], [-0.003, 0.004, 4.682], [1.551, 2.69, 4.682], [-1.551, 11.66, 5.264], [1.549, 0.902, 5.276], [0.007, 8.963, 5.266], [-3.098, 8.967, 5.261], [1.554, 6.272, 5.278], [-1.547, 6.272, 5.27], [3.099, 3.59, 5.284], [-0.005, 3.586, 5.283], [-3.095, 8.969, 7.157], [0.01, 8.966, 7.162], [-1.542, 6.274, 7.163], [-1.554, 11.662, 7.161], [1.561, 6.268, 7.174], [1.543, 0.9, 7.179], [3.093, 3.587, 7.189], [-0.004, 3.582, 7.183], [-4.65, 8.072, 7.723], [-3.108, 10.763, 7.734], [-1.538, 8.061, 7.746], [-3.089, 5.369, 7.756], [4.644, 2.695, 7.759], [0.009, 5.376, 7.784], [1.537, 2.695, 7.792], [-1.553, 2.693, 7.806], [-4.64, 8.089, 9.618], [-3.108, 10.759, 9.632], [1.556, 8.084, 9.642], [-1.533, 8.083, 9.647], [4.62, 2.682, 9.666], [-0.021, 5.391, 9.673], [1.514, 2.683, 9.706], [3.087, 5.377, 9.713], [-3.082, 8.971, 10.167], [-1.548, 11.642, 10.167], [0.032, 8.991, 10.179], [-4.681, 11.626, 10.2], [-1.547, 6.281, 10.283], [3.07, 3.574, 10.284], [1.545, 6.283, 10.342], [-0.019, 3.608, 10.367], [-2.964, 9.048, 12.261], [-1.5, 11.52, 12.253], [0.244, 9.283, 12.28], [-2.382, 4.552, 12.324], [0.979, 4.905, 12.312], [-4.671, 11.285, 12.276], [-1.055, 6.904, 12.388], [-0.354, 2.572, 12.47], [2.964, 2.901, 12.42], [-0.697, 4.755, 14.696], [0.662, 7.139, 14.709], [2.589, 5.05, 14.725], [-2.66, 6.831, 14.725], [-1.277, 9.213, 14.764], [1.24, 2.658, 14.756], [-4.52, 8.919, 14.763], [-3.099, 11.321, 14.774], [-0.13, 0.264, 14.781], [-2.342, 4.605, 17.084], [0.94, 4.909, 17.093], [-0.439, 2.517, 17.105], [0.4, 9.363, 17.132], [-0.972, 6.987, 17.099], [-1.482, 11.452, 17.126], [-2.876, 9.056, 17.134], [2.847, 2.812, 17.121], [-4.749, 11.17, 17.132], [0.647, 7.111, 19.503], [-0.718, 4.723, 19.495], [2.564, 5.042, 19.502], [-1.23, 9.212, 19.527], [-2.613, 6.805, 19.536], [-3.093, 11.347, 19.492], [-4.485, 8.933, 19.518], [1.202, 2.67, 19.504], [4.495, 2.986, 19.494]]}}, {"contact_face": "(110)", "contact_strains_percent": [0.7, -6.0], "area_angstrom2": 58.5, "formula": "Al63N63Ta47", "electron_barrier_eV": 1.98, "hole_barrier_eV": 3.63, "interface_energy_J_per_m2": 2.0, "rough_electron_barrier_at_the_opposite_face_eV": 2.66, "k_mesh": [6, 4, 1], "largest_force_eV_per_angstrom": 0.043, "relaxation_settled": true, "thickest_mixed_layer_angstrom": 0.0, "contact_atoms": 47, "contact_atoms_over_3.6_angstrom_from_the_semiconductors": 32, "structure_from_the_learned_potential": {"lattice_angstrom": [[4.659, 2.69, 0.0], [-7.765, 8.069, 0.0], [-1.623, -0.473, 36.81]], "species": ["Ta", "Ta", "Ta", "Ta", "Ta", "Ta", "Ta", "Ta", "Ta", "Ta", "Ta", "Ta", "Ta", "Ta", "Ta", "Al", "Al", "Al", "Al", "Al", "Al", "Al", "N", "N", "N", "N", "N", "N", "N", "Al", "Al", "Al", "Al", "Al", "Al", "Al", "N", "N", "N", "N", "N", "N", "N", "Al", "Al", "Al", "Al", "Al", "Al", "Al", "N", "N", "N", "N", "N", "N", "N", "Al", "Al", "Al", "Al", "Al", "Al", "Al", "N", "N", "N", "N", "N", "N", "N", "Al", "Al", "Al", "Al", "Al", "Al", "Al", "N", "N", "N", "N", "N", "N", "N", "Al", "Al", "Al", "Al", "Al", "Al", "Al", "N", "N", "N", "N", "N", "N", "N", "Al", "Al", "Al", "Al", "Al", "Al", "Al", "N", "N", "N", "N", "N", "N", "N", "Al", "Al", "Al", "Al", "Al", "Al", "Al", "N", "N", "N", "N", "N", "N", "N", "Al", "Al", "Al", "Al", "Al", "Al", "Al", "N", "N", "N", "N", "N", "N", "N", "Ta", "Ta", "Ta", "Ta", "Ta", "Ta", "Ta", "Ta", "Ta", "Ta", "Ta", "Ta", "Ta", "Ta", "Ta", "Ta", "Ta", "Ta", "Ta", "Ta", "Ta", "Ta", "Ta", "Ta", "Ta", "Ta", "Ta", "Ta", "Ta", "Ta", "Ta", "Ta"], "cartesian_positions_angstrom": [[-3.492, 5.475, -14.894], [-4.252, 9.803, -14.89], [-2.206, 7.82, -14.857], [-0.201, 5.825, -14.817], [-5.544, 7.454, -14.849], [0.22, 1.384, -14.812], [-1.602, 3.45, -14.767], [1.618, 3.758, -14.766], [-4.726, 6.157, -12.503], [-1.66, 6.128, -12.495], [1.689, 1.036, -12.483], [-3.035, 9.077, -12.49], [3.175, 3.675, -12.451], [-3.165, 3.497, -12.45], [0.0, 3.59, -12.427], [-4.642, 8.064, -10.275], [0.036, 0.016, -10.255], [-1.568, 8.055, -10.252], [1.581, 2.707, -10.228], [-3.138, 5.366, -10.234], [-0.03, 5.383, -10.218], [-1.557, 2.703, -10.211], [-3.101, 8.974, -9.676], [1.583, 0.908, -9.673], [-4.677, 6.274, -9.668], [3.135, 3.597, -9.668], [0.007, 3.588, -9.665], [-1.585, 6.267, -9.656], [-3.127, 3.578, -9.656], [-3.104, 8.968, -7.748], [-6.2, 8.967, -7.744], [-4.666, 6.277, -7.741], [3.117, 3.588, -7.737], [0.003, 3.586, -7.732], [-1.565, 6.275, -7.73], [-3.114, 3.585, -7.727], [-7.755, 8.072, -7.186], [-4.653, 8.069, -7.183], [-1.556, 8.068, -7.181], [1.56, 2.692, -7.186], [-1.553, 2.691, -7.183], [-3.115, 5.376, -7.178], [-0.008, 5.378, -7.18], [-4.656, 8.07, -5.262], [-3.109, 5.38, -5.258], [-1.554, 8.071, -5.261], [-1.552, 2.689, -5.26], [-0.002, 5.379, -5.258], [0.005, -0.0, -5.263], [1.557, 2.689, -5.262], [1.555, 0.897, -4.692], [-4.66, 6.277, -4.69], [-3.106, 8.967, -4.69], [-3.107, 3.585, -4.692], [-1.555, 6.276, -4.691], [3.108, 3.586, -4.693], [0.001, 3.585, -4.693], [1.553, 0.897, -2.781], [-4.659, 6.276, -2.781], [-3.106, 8.966, -2.781], [-3.106, 3.586, -2.781], [-1.553, 6.276, -2.781], [3.106, 3.586, -2.781], [0.0, 3.586, -2.781], [-4.659, 8.069, -2.193], [-3.106, 5.38, -2.193], [-1.553, 8.069, -2.193], [-1.553, 2.69, -2.193], [0.0, 5.38, -2.193], [0.0, 0.0, -2.193], [1.553, 2.69, -2.193], [-4.659, 8.069, -0.294], [-3.106, 5.38, -0.294], [-1.553, 8.069, -0.294], [-1.553, 2.69, -0.294], [0.0, 5.38, -0.294], [0.0, 0.0, -0.294], [1.553, 2.69, -0.294], [1.553, 0.897, 0.294], [-4.659, 6.276, 0.294], [-3.106, 8.966, 0.294], [-3.106, 3.586, 0.294], [-1.553, 6.276, 0.294], [3.106, 3.586, 0.294], [0.0, 3.586, 0.294], [1.553, 0.897, 2.193], [-4.659, 6.276, 2.193], [-3.106, 8.966, 2.193], [-3.106, 3.586, 2.193], [-1.553, 6.276, 2.193], [3.106, 3.586, 2.193], [0.0, 3.586, 2.193], [-4.659, 8.069, 2.781], [-3.106, 5.38, 2.781], [-1.553, 8.069, 2.781], [-1.553, 2.69, 2.781], [0.0, 5.38, 2.781], [0.0, 0.0, 2.781], [1.553, 2.69, 2.781], [-4.657, 8.066, 4.669], [-3.106, 5.379, 4.671], [-1.551, 8.066, 4.669], [-1.553, 2.693, 4.672], [-0.001, 5.382, 4.672], [0.002, -0.001, 4.668], [1.554, 2.692, 4.671], [1.556, 0.893, 5.278], [-4.659, 6.27, 5.293], [-3.103, 8.961, 5.282], [-3.11, 3.591, 5.292], [-1.557, 6.276, 5.295], [3.11, 3.587, 5.277], [-0.001, 3.591, 5.282], [-6.209, 8.964, 7.154], [-3.099, 8.96, 7.157], [3.109, 3.589, 7.155], [-0.004, 3.594, 7.163], [-4.656, 6.268, 7.172], [-1.559, 6.277, 7.176], [-3.112, 3.592, 7.176], [1.554, 2.689, 7.758], [-1.558, 2.694, 7.773], [-3.099, 10.746, 7.775], [-4.65, 8.06, 7.782], [-0.011, 5.39, 7.803], [-1.55, 8.068, 7.819], [-3.106, 5.385, 7.829], [1.562, 2.705, 9.623], [-4.669, 8.078, 9.637], [-1.557, 2.695, 9.644], [0.008, 0.006, 9.64], [-0.019, 5.383, 9.679], [-1.576, 8.077, 9.687], [-3.119, 5.38, 9.708], [3.125, 3.588, 10.209], [0.002, 3.58, 10.226], [1.569, 0.908, 10.23], [-3.117, 3.573, 10.291], [-3.122, 8.954, 10.341], [-4.668, 6.282, 10.368], [-1.558, 6.294, 10.391], [3.242, 3.648, 12.294], [0.045, 3.379, 12.309], [-3.867, 7.323, 12.309], [1.853, 1.236, 12.311], [-0.502, 7.723, 12.353], [1.471, 5.769, 12.379], [-2.576, 9.637, 12.395], [-1.813, 5.416, 12.467], [-2.184, 7.516, 14.713], [-5.485, 7.173, 14.705], [-4.165, 9.519, 14.729], [-3.552, 5.163, 14.747], [0.298, 1.105, 14.763], [1.676, 3.465, 14.793], [-0.231, 5.495, 14.791], [-1.6, 3.138, 14.804], [-3.843, 7.338, 17.133], [-0.542, 7.676, 17.152], [1.976, 1.281, 17.155], [-2.486, 9.687, 17.134], [0.035, 3.299, 17.197], [3.333, 3.637, 17.181], [-1.904, 5.321, 17.175], [1.395, 5.654, 17.194], [-5.496, 7.168, 19.541], [-2.187, 7.517, 19.545], [0.3, 1.098, 19.576], [-4.144, 9.506, 19.55], [-1.614, 3.132, 19.617], [1.669, 3.456, 19.607], [-3.528, 5.167, 19.57], [-0.238, 5.498, 19.604]]}, "structure_relaxed_in_r2scan": {"lattice_angstrom": [[4.659, 2.69, 0.0], [-7.765, 8.069, 0.0], [-1.617, -0.453, 36.895]], "species": ["Ta", "Ta", "Ta", "Ta", "Ta", "Ta", "Ta", "Ta", "Ta", "Ta", "Ta", "Ta", "Ta", "Ta", "Ta", "Al", "Al", "Al", "Al", "Al", "Al", "Al", "N", "N", "N", "N", "N", "N", "N", "Al", "Al", "Al", "Al", "Al", "Al", "Al", "N", "N", "N", "N", "N", "N", "N", "Al", "Al", "Al", "Al", "Al", "Al", "Al", "N", "N", "N", "N", "N", "N", "N", "Al", "Al", "Al", "Al", "Al", "Al", "Al", "N", "N", "N", "N", "N", "N", "N", "Al", "Al", "Al", "Al", "Al", "Al", "Al", "N", "N", "N", "N", "N", "N", "N", "Al", "Al", "Al", "Al", "Al", "Al", "Al", "N", "N", "N", "N", "N", "N", "N", "Al", "Al", "Al", "Al", "Al", "Al", "Al", "N", "N", "N", "N", "N", "N", "N", "Al", "Al", "Al", "Al", "Al", "Al", "Al", "N", "N", "N", "N", "N", "N", "N", "Al", "Al", "Al", "Al", "Al", "Al", "Al", "N", "N", "N", "N", "N", "N", "N", "Ta", "Ta", "Ta", "Ta", "Ta", "Ta", "Ta", "Ta", "Ta", "Ta", "Ta", "Ta", "Ta", "Ta", "Ta", "Ta", "Ta", "Ta", "Ta", "Ta", "Ta", "Ta", "Ta", "Ta", "Ta", "Ta", "Ta", "Ta", "Ta", "Ta", "Ta", "Ta"], "cartesian_positions_angstrom": [[-3.508, 5.442, -14.969], [-4.256, 9.835, -14.951], [-2.218, 7.8, -14.897], [-0.203, 5.8, -14.912], [-5.545, 7.474, -14.888], [0.198, 1.407, -14.914], [-1.616, 3.439, -14.854], [1.602, 3.766, -14.853], [-4.714, 6.195, -12.601], [-1.67, 6.161, -12.615], [1.662, 1.008, -12.603], [-3.069, 9.026, -12.585], [3.168, 3.663, -12.567], [-3.166, 3.51, -12.572], [-0.003, 3.596, -12.533], [-4.645, 8.061, -10.298], [0.029, 0.003, -10.291], [-1.557, 8.058, -10.291], [1.575, 2.694, -10.28], [-3.124, 5.377, -10.281], [-0.024, 5.388, -10.274], [-1.565, 2.698, -10.271], [-3.099, 8.967, -9.663], [1.573, 0.901, -9.664], [-4.667, 6.272, -9.654], [3.125, 3.592, -9.671], [0.002, 3.586, -9.679], [-1.572, 6.271, -9.65], [-3.122, 3.585, -9.66], [-3.103, 8.965, -7.768], [-6.203, 8.966, -7.769], [-4.663, 6.275, -7.762], [3.114, 3.587, -7.77], [0.002, 3.587, -7.772], [-1.561, 6.276, -7.758], [-3.112, 3.587, -7.762], [-7.759, 8.071, -7.174], [-4.656, 8.069, -7.169], [-1.555, 8.068, -7.165], [1.557, 2.693, -7.179], [-1.552, 2.692, -7.178], [-3.111, 5.377, -7.165], [-0.004, 5.377, -7.172], [-4.658, 8.07, -5.272], [-3.108, 5.379, -5.269], [-1.554, 8.07, -5.27], [-1.552, 2.69, -5.276], [-0.001, 5.378, -5.272], [0.002, 0.0, -5.274], [1.554, 2.691, -5.276], [1.554, 0.898, -4.68], [-4.659, 6.277, -4.676], [-3.106, 8.968, -4.677], [-3.106, 3.584, -4.679], [-1.553, 6.275, -4.678], [3.107, 3.587, -4.681], [0.0, 3.585, -4.68], [1.553, 0.897, -2.781], [-4.659, 6.276, -2.781], [-3.106, 8.966, -2.781], [-3.106, 3.586, -2.781], [-1.553, 6.276, -2.781], [3.106, 3.586, -2.781], [0.0, 3.586, -2.781], [-4.659, 8.069, -2.193], [-3.106, 5.38, -2.193], [-1.553, 8.069, -2.193], [-1.553, 2.69, -2.193], [0.0, 5.38, -2.193], [0.0, 0.0, -2.193], [1.553, 2.69, -2.193], [-4.659, 8.069, -0.294], [-3.106, 5.38, -0.294], [-1.553, 8.069, -0.294], [-1.553, 2.69, -0.294], [0.0, 5.38, -0.294], [0.0, 0.0, -0.294], [1.553, 2.69, -0.294], [1.553, 0.897, 0.294], [-4.659, 6.276, 0.294], [-3.106, 8.966, 0.294], [-3.106, 3.586, 0.294], [-1.553, 6.276, 0.294], [3.106, 3.586, 0.294], [0.0, 3.586, 0.294], [1.553, 0.897, 2.193], [-4.659, 6.276, 2.193], [-3.106, 8.966, 2.193], [-3.106, 3.586, 2.193], [-1.553, 6.276, 2.193], [3.106, 3.586, 2.193], [0.0, 3.586, 2.193], [-4.659, 8.069, 2.781], [-3.106, 5.38, 2.781], [-1.553, 8.069, 2.781], [-1.553, 2.69, 2.781], [0.0, 5.38, 2.781], [0.0, 0.0, 2.781], [1.553, 2.69, 2.781], [-4.657, 8.067, 4.677], [-3.107, 5.377, 4.678], [-1.552, 8.066, 4.676], [-1.555, 2.692, 4.683], [-0.002, 5.381, 4.681], [0.002, -0.0, 4.677], [1.553, 2.692, 4.681], [1.558, 0.894, 5.267], [-4.659, 6.272, 5.276], [-3.102, 8.962, 5.269], [-3.112, 3.59, 5.28], [-1.559, 6.277, 5.28], [3.11, 3.586, 5.266], [-0.001, 3.59, 5.27], [-6.206, 8.965, 7.163], [-3.096, 8.963, 7.162], [3.11, 3.587, 7.164], [-0.006, 3.591, 7.172], [-4.653, 6.268, 7.172], [-1.56, 6.273, 7.179], [-3.117, 3.588, 7.186], [1.555, 2.69, 7.733], [-1.56, 2.691, 7.744], [-3.095, 10.748, 7.748], [-4.644, 8.06, 7.754], [-0.017, 5.386, 7.775], [-1.546, 8.068, 7.784], [-3.11, 5.385, 7.799], [1.56, 2.701, 9.63], [-4.662, 8.084, 9.637], [-1.57, 2.688, 9.646], [0.015, 0.005, 9.647], [-0.042, 5.379, 9.688], [-1.573, 8.078, 9.676], [-3.123, 5.374, 9.712], [3.124, 3.584, 10.169], [-0.009, 3.571, 10.18], [1.579, 0.908, 10.192], [-3.132, 3.562, 10.232], [-3.103, 8.961, 10.296], [-4.668, 6.287, 10.346], [-1.577, 6.298, 10.344], [3.251, 3.637, 12.261], [0.028, 3.373, 12.265], [-3.846, 7.312, 12.282], [1.85, 1.242, 12.308], [-0.501, 7.707, 12.35], [1.469, 5.746, 12.343], [-2.562, 9.654, 12.398], [-1.824, 5.382, 12.49], [-2.188, 7.528, 14.727], [-5.493, 7.193, 14.709], [-4.165, 9.539, 14.732], [-3.552, 5.162, 14.765], [0.294, 1.12, 14.761], [1.671, 3.47, 14.777], [-0.235, 5.491, 14.796], [-1.611, 3.136, 14.796], [-3.844, 7.356, 17.129], [-0.548, 7.695, 17.142], [1.972, 1.295, 17.143], [-2.494, 9.7, 17.12], [0.024, 3.31, 17.184], [3.32, 3.66, 17.165], [-1.907, 5.328, 17.16], [1.381, 5.663, 17.181], [-5.502, 7.185, 19.56], [-2.189, 7.543, 19.551], [0.294, 1.107, 19.565], [-4.156, 9.516, 19.55], [-1.624, 3.144, 19.602], [1.658, 3.459, 19.592], [-3.542, 5.191, 19.561], [-0.251, 5.522, 19.595]]}}], "run_times": ["structure search with the learned potential PET-MAD, 4 runs (72 to 197 atoms): 307 to 858 s each on 16 vCPUs (AMD EPYC).", "r²SCAN relaxation in our DFT code, 2 runs (173 to 197 atoms): 387 to 1,108 s each on 16 vCPUs (AMD EPYC, Intel Xeon).", "r²SCAN single point in our DFT code (197 atoms): 1,511 s on 16 vCPUs (Intel Xeon).", "r²SCAN single point in our DFT code (173 atoms): 244 s on 16 vCPUs (AMD EPYC)."]}